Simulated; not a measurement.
{"series": "insertion in a surface bond, as the reaction changes (crystal: Ge; face: (001)-2×1; cover of the other sites: H; at a surface Sn atom next to Ge)", "what_changes": "the reaction", "about": "These values are gathered from the members' own records, and the series may have further members that aren't given here. A pair of members is compared in the methods that have both. The methods disagree on it if two put it in opposite orders, each by more than any stated margin, and it's otherwise too close to tell if one is within that margin. Signs are counted likewise. A percentage is null where the mean size is within the margin. Agreement between methods doesn't show that they're right.", "quantities": [{"quantity": "the barrier from the lowest earlier minimum on the surface to the saddle, in eV", "methods_and_checks": [{"for": ["GaCH₃(g) + H* → GaH(CH₃)*", "GeCl₂(g) + H* → GeHCl₂*", "SiHSiH₃(g) + H* → SiH₂(SiH₃)*", "SiH₂(g) + H* → SiH₃*", "SnCl₂(g) + H* → SnHCl₂*"], "about": "Plane-wave PAW DFT on slabs in the DFT code, with no zero-point terms. A learned potential proposed the structures, r²SCAN+rVV10 converged them, and any other method is a single point on those. This sort of step hasn't been checked against measurements. Where 17 of our saddles' energies from the gas were set against experiments, mostly for small molecules on silicon and metals, r²SCAN+rVV10 was off by 0.38 eV on average (70% of their mean size), and too low in 16. On the same structures the error was 0.30 eV (55%) in rev-vdW-DF2, 0.28 eV (51%) in RPBE. RPBE has no dispersion term, so can put a state that dispersion binds, as it does a large adsorbed molecule, far too high. The methods' agreement is therefore also counted without it. A value “on a cluster” is a hybrid's on the slab, corrected to the named method on a cluster that is cut from it, and so isn't independent of that hybrid's."}, {"for": ["GeH₂(g) + H* → GeH₃*", "SiCl₂(g) + H* → SiHCl₂*"], "about": "Plane-wave PAW DFT on slabs in the DFT code, with no zero-point terms. A learned potential proposed the structures, r²SCAN+rVV10 converged them, and any other method is a single point on those. This sort of step hasn't been checked against measurements. Where 17 of our saddles' energies from the gas were set against experiments, mostly for small molecules on silicon and metals, r²SCAN+rVV10 was off by 0.38 eV on average (70% of their mean size), and too low in 16. On the same structures the error was 0.30 eV (55%) in rev-vdW-DF2, 0.28 eV (51%) in RPBE. RPBE has no dispersion term, so can put a state that dispersion binds, as it does a large adsorbed molecule, far too high. The methods' agreement is therefore also counted without it."}], "members": [{"member": "GaCH₃(g) + H* → GaH(CH₃)*", "r²SCAN+rVV10": 0.24, "HSE06-D3(BJ)": 0.43, "rev-vdW-DF2": 0.15, "RPBE": 0.27, "ωB97M-V on a cluster": 0.93}, {"member": "GeCl₂(g) + H* → GeHCl₂*", "r²SCAN+rVV10": 0.98, "CCSD(T) on a cluster": 1.09, "HSE06-D3(BJ)": 1.03, "rev-vdW-DF2": 1.01, "RPBE": 0.78, "ωB97M-V": 1.17}, {"member": "GeH₂(g) + H* → GeH₃*", "note": "A path with no barrier was found."}, {"member": "SiCl₂(g) + H* → SiHCl₂*", "r²SCAN+rVV10": 0.49, "HSE06-D3(BJ)": 0.51, "rev-vdW-DF2": 0.54, "RPBE": 0.35, "ωB97M-V": 0.66}, {"member": "SiHSiH₃(g) + H* → SiH₂(SiH₃)*", "note": "A path with no barrier was found."}, {"member": "SiH₂(g) + H* → SiH₃*", "note": "A path with no barrier was found."}, {"member": "SnCl₂(g) + H* → SnHCl₂*", "r²SCAN+rVV10": 1.22, "CCSD(T) on a cluster": 1.32, "HSE06-D3(BJ)": 1.25, "rev-vdW-DF2": 1.18, "RPBE": 0.97, "ωB97M-V on a cluster": 1.36}], "agreement": {"margin": 0.03, "all methods but RPBE and ωB97M-V on a cluster and CCSD(T) on a cluster": {"on_each_member's_sign": {"agree": 4, "disagree": 0}, "on_each_pair's_order": {"agree": 6, "disagree": 0}}, "all methods": {"on_each_member's_sign": {"agree": 4, "disagree": 0}, "on_each_pair's_order": {"agree": 6, "disagree": 0}}, "HSE06-D3(BJ) against r²SCAN+rVV10": {"on_each_member's_sign": {"agree": 4, "disagree": 0}, "on_each_pair's_order": {"agree": 6, "disagree": 0}, "mean_difference": 0.0725, "mean_absolute_difference_as_percent_of_the_mean_size": 9.9, "mean_absolute_difference_in_changes_between_members_as_percent_of_their_mean_size": 15.5}, "rev-vdW-DF2 against r²SCAN+rVV10": {"on_each_member's_sign": {"agree": 4, "disagree": 0}, "on_each_pair's_order": {"agree": 6, "disagree": 0}, "mean_difference": -0.0125, "mean_absolute_difference_as_percent_of_the_mean_size": 7.2, "mean_absolute_difference_in_changes_between_members_as_percent_of_their_mean_size": 14.3}, "ωB97M-V against r²SCAN+rVV10": {"on_each_member's_sign": {"agree": 2, "disagree": 0}, "on_each_pair's_order": {"agree": 1, "disagree": 0}, "mean_difference": 0.18, "mean_absolute_difference_as_percent_of_the_mean_size": 24.5, "mean_absolute_difference_in_changes_between_members_as_percent_of_their_mean_size": 4.1}, "RPBE against r²SCAN+rVV10": {"on_each_member's_sign": {"agree": 4, "disagree": 0}, "on_each_pair's_order": {"agree": 6, "disagree": 0}, "mean_difference": -0.14, "mean_absolute_difference_as_percent_of_the_mean_size": 21.2, "mean_absolute_difference_in_changes_between_members_as_percent_of_their_mean_size": 26.2}, "ωB97M-V on a cluster against r²SCAN+rVV10": {"on_each_member's_sign": {"agree": 2, "disagree": 0}, "on_each_pair's_order": {"agree": 1, "disagree": 0}, "mean_difference": 0.415, "mean_absolute_difference_as_percent_of_the_mean_size": 56.8, "mean_absolute_difference_in_changes_between_members_as_percent_of_their_mean_size": 56.1}, "CCSD(T) on a cluster against r²SCAN+rVV10": {"on_each_member's_sign": {"agree": 2, "disagree": 0}, "on_each_pair's_order": {"agree": 1, "disagree": 0}, "mean_difference": 0.105, "mean_absolute_difference_as_percent_of_the_mean_size": 9.5, "mean_absolute_difference_in_changes_between_members_as_percent_of_their_mean_size": 4.2}}}, {"quantity": "the largest rise on the whole way from the reactants to the products, any desorption included, in eV", "methods_and_checks": [{"for": ["GaCH₃(g) + H* → GaH(CH₃)*", "GeCl₂(g) + H* → GeHCl₂*", "SiHSiH₃(g) + H* → SiH₂(SiH₃)*", "SiH₂(g) + H* → SiH₃*", "SnCl₂(g) + H* → SnHCl₂*"], "about": "Plane-wave PAW DFT on slabs in the DFT code, with no zero-point terms. A learned potential proposed the structures, r²SCAN+rVV10 converged them, and any other method is a single point on those. This sort of step hasn't been checked against measurements. Where 17 of our saddles' energies from the gas were set against experiments, mostly for small molecules on silicon and metals, r²SCAN+rVV10 was off by 0.38 eV on average (70% of their mean size), and too low in 16. On the same structures the error was 0.30 eV (55%) in rev-vdW-DF2, 0.28 eV (51%) in RPBE. RPBE has no dispersion term, so can put a state that dispersion binds, as it does a large adsorbed molecule, far too high. The methods' agreement is therefore also counted without it. A value “on a cluster” is a hybrid's on the slab, corrected to the named method on a cluster that is cut from it, and so isn't independent of that hybrid's."}, {"for": ["GeH₂(g) + H* → GeH₃*", "SiCl₂(g) + H* → SiHCl₂*"], "about": "Plane-wave PAW DFT on slabs in the DFT code, with no zero-point terms. A learned potential proposed the structures, r²SCAN+rVV10 converged them, and any other method is a single point on those. This sort of step hasn't been checked against measurements. Where 17 of our saddles' energies from the gas were set against experiments, mostly for small molecules on silicon and metals, r²SCAN+rVV10 was off by 0.38 eV on average (70% of their mean size), and too low in 16. On the same structures the error was 0.30 eV (55%) in rev-vdW-DF2, 0.28 eV (51%) in RPBE. RPBE has no dispersion term, so can put a state that dispersion binds, as it does a large adsorbed molecule, far too high. The methods' agreement is therefore also counted without it."}], "members": [{"member": "GaCH₃(g) + H* → GaH(CH₃)*", "r²SCAN+rVV10": 0.24, "HSE06-D3(BJ)": 0.43, "rev-vdW-DF2": 0.15, "RPBE": 0.27, "ωB97M-V on a cluster": 0.93}, {"member": "GeCl₂(g) + H* → GeHCl₂*", "r²SCAN+rVV10": 0.98, "CCSD(T) on a cluster": 1.09, "HSE06-D3(BJ)": 1.03, "rev-vdW-DF2": 1.01, "RPBE": 0.88, "ωB97M-V": 1.17}, {"member": "GeH₂(g) + H* → GeH₃*", "note": "A path with no barrier was found. The rise from the adsorbed complex is unknown."}, {"member": "SiCl₂(g) + H* → SiHCl₂*", "r²SCAN+rVV10": 0.49, "HSE06-D3(BJ)": 0.51, "rev-vdW-DF2": 0.54, "RPBE": 0.35, "ωB97M-V": 0.66}, {"member": "SiHSiH₃(g) + H* → SiH₂(SiH₃)*", "note": "No saddle was found. Its own record lists a doubt.", "r²SCAN+rVV10": 0.0}, {"member": "SiH₂(g) + H* → SiH₃*", "note": "No saddle was found. Its own record lists a doubt.", "r²SCAN+rVV10": 0.0}, {"member": "SnCl₂(g) + H* → SnHCl₂*", "r²SCAN+rVV10": 1.22, "CCSD(T) on a cluster": 1.32, "HSE06-D3(BJ)": 1.25, "rev-vdW-DF2": 1.18, "RPBE": 1.11, "ωB97M-V on a cluster": 1.36}], "agreement": {"margin": 0.03, "all methods but RPBE and ωB97M-V on a cluster and CCSD(T) on a cluster": {"on_each_member's_sign": {"agree": 4, "disagree": 0}, "on_each_pair's_order": {"agree": 6, "disagree": 0}}, "all methods": {"on_each_member's_sign": {"agree": 4, "disagree": 0}, "on_each_pair's_order": {"agree": 6, "disagree": 0}}, "HSE06-D3(BJ) against r²SCAN+rVV10": {"on_each_member's_sign": {"agree": 4, "disagree": 0}, "on_each_pair's_order": {"agree": 6, "disagree": 0}, "mean_difference": 0.0725, "mean_absolute_difference_as_percent_of_the_mean_size": 9.9, "mean_absolute_difference_in_changes_between_members_as_percent_of_their_mean_size": 15.5}, "rev-vdW-DF2 against r²SCAN+rVV10": {"on_each_member's_sign": {"agree": 4, "disagree": 0}, "on_each_pair's_order": {"agree": 6, "disagree": 0}, "mean_difference": -0.0125, "mean_absolute_difference_as_percent_of_the_mean_size": 7.2, "mean_absolute_difference_in_changes_between_members_as_percent_of_their_mean_size": 14.3}, "ωB97M-V against r²SCAN+rVV10": {"on_each_member's_sign": {"agree": 2, "disagree": 0}, "on_each_pair's_order": {"agree": 1, "disagree": 0}, "mean_difference": 0.18, "mean_absolute_difference_as_percent_of_the_mean_size": 24.5, "mean_absolute_difference_in_changes_between_members_as_percent_of_their_mean_size": 4.1}, "RPBE against r²SCAN+rVV10": {"on_each_member's_sign": {"agree": 4, "disagree": 0}, "on_each_pair's_order": {"agree": 6, "disagree": 0}, "mean_difference": -0.08, "mean_absolute_difference_as_percent_of_the_mean_size": 13.0, "mean_absolute_difference_in_changes_between_members_as_percent_of_their_mean_size": 15.2}, "ωB97M-V on a cluster against r²SCAN+rVV10": {"on_each_member's_sign": {"agree": 2, "disagree": 0}, "on_each_pair's_order": {"agree": 1, "disagree": 0}, "mean_difference": 0.415, "mean_absolute_difference_as_percent_of_the_mean_size": 56.8, "mean_absolute_difference_in_changes_between_members_as_percent_of_their_mean_size": 56.1}, "CCSD(T) on a cluster against r²SCAN+rVV10": {"on_each_member's_sign": {"agree": 2, "disagree": 0}, "on_each_pair's_order": {"agree": 1, "disagree": 0}, "mean_difference": 0.105, "mean_absolute_difference_as_percent_of_the_mean_size": 9.5, "mean_absolute_difference_in_changes_between_members_as_percent_of_their_mean_size": 4.2}}}, {"quantity": "the saddle's energy from the gas, in eV", "methods_and_checks": [{"for": ["GaCH₃(g) + H* → GaH(CH₃)*", "GeCl₂(g) + H* → GeHCl₂*", "SiHSiH₃(g) + H* → SiH₂(SiH₃)*", "SiH₂(g) + H* → SiH₃*", "SnCl₂(g) + H* → SnHCl₂*"], "about": "Plane-wave PAW DFT on slabs in the DFT code, with no zero-point terms. A learned potential proposed the structures, r²SCAN+rVV10 converged them, and any other method is a single point on those. This sort of step hasn't been checked against measurements. Where 17 of our saddles' energies from the gas were set against experiments, mostly for small molecules on silicon and metals, r²SCAN+rVV10 was off by 0.38 eV on average (70% of their mean size), and too low in 16. On the same structures the error was 0.30 eV (55%) in rev-vdW-DF2, 0.28 eV (51%) in RPBE. RPBE has no dispersion term, so can put a state that dispersion binds, as it does a large adsorbed molecule, far too high. The methods' agreement is therefore also counted without it. A value “on a cluster” is a hybrid's on the slab, corrected to the named method on a cluster that is cut from it, and so isn't independent of that hybrid's."}, {"for": ["GeH₂(g) + H* → GeH₃*", "SiCl₂(g) + H* → SiHCl₂*"], "about": "Plane-wave PAW DFT on slabs in the DFT code, with no zero-point terms. A learned potential proposed the structures, r²SCAN+rVV10 converged them, and any other method is a single point on those. This sort of step hasn't been checked against measurements. Where 17 of our saddles' energies from the gas were set against experiments, mostly for small molecules on silicon and metals, r²SCAN+rVV10 was off by 0.38 eV on average (70% of their mean size), and too low in 16. On the same structures the error was 0.30 eV (55%) in rev-vdW-DF2, 0.28 eV (51%) in RPBE. RPBE has no dispersion term, so can put a state that dispersion binds, as it does a large adsorbed molecule, far too high. The methods' agreement is therefore also counted without it."}], "members": [{"member": "GaCH₃(g) + H* → GaH(CH₃)*", "r²SCAN+rVV10": -0.27, "HSE06-D3(BJ)": -0.15, "rev-vdW-DF2": -0.25, "RPBE": 0.28, "ωB97M-V on a cluster": 0.55}, {"member": "GeCl₂(g) + H* → GeHCl₂*", "r²SCAN+rVV10": 0.15, "CCSD(T) on a cluster": 0.35, "HSE06-D3(BJ)": 0.09, "rev-vdW-DF2": 0.3, "RPBE": 0.88, "ωB97M-V": 0.45}, {"member": "GeH₂(g) + H* → GeH₃*", "note": "A path with no barrier was found."}, {"member": "SiCl₂(g) + H* → SiHCl₂*", "r²SCAN+rVV10": -0.33, "HSE06-D3(BJ)": -0.44, "rev-vdW-DF2": -0.18, "RPBE": 0.37, "ωB97M-V": 0.03}, {"member": "SiHSiH₃(g) + H* → SiH₂(SiH₃)*", "note": "A path with no barrier was found."}, {"member": "SiH₂(g) + H* → SiH₃*", "note": "A path with no barrier was found."}, {"member": "SnCl₂(g) + H* → SnHCl₂*", "r²SCAN+rVV10": 0.37, "CCSD(T) on a cluster": 0.46, "HSE06-D3(BJ)": 0.26, "rev-vdW-DF2": 0.46, "RPBE": 1.11, "ωB97M-V on a cluster": 0.5}], "agreement": {"margin": 0.03, "all methods but RPBE and ωB97M-V on a cluster and CCSD(T) on a cluster": {"on_each_member's_sign": {"agree": 3, "disagree": 0, "too_close_to_tell": 1}, "on_each_pair's_order": {"agree": 5, "disagree": 1}}, "all methods": {"on_each_member's_sign": {"agree": 2, "disagree": 2}, "on_each_pair's_order": {"agree": 4, "disagree": 2}}, "HSE06-D3(BJ) against r²SCAN+rVV10": {"on_each_member's_sign": {"agree": 4, "disagree": 0}, "on_each_pair's_order": {"agree": 6, "disagree": 0}, "mean_difference": -0.04, "mean_absolute_difference_as_percent_of_the_mean_size": 35.7, "mean_absolute_difference_in_changes_between_members_as_percent_of_their_mean_size": 29.4}, "rev-vdW-DF2 against r²SCAN+rVV10": {"on_each_member's_sign": {"agree": 4, "disagree": 0}, "on_each_pair's_order": {"agree": 5, "disagree": 1}, "mean_difference": 0.103, "mean_absolute_difference_as_percent_of_the_mean_size": 36.6, "mean_absolute_difference_in_changes_between_members_as_percent_of_their_mean_size": 17.9}, "ωB97M-V against r²SCAN+rVV10": {"on_each_member's_sign": {"agree": 1, "disagree": 0, "too_close_to_tell": 1}, "on_each_pair's_order": {"agree": 1, "disagree": 0}, "mean_difference": 0.33, "mean_absolute_difference_as_percent_of_the_mean_size": 137.5, "mean_absolute_difference_in_changes_between_members_as_percent_of_their_mean_size": 12.5}, "RPBE against r²SCAN+rVV10": {"on_each_member's_sign": {"agree": 2, "disagree": 2}, "on_each_pair's_order": {"agree": 5, "disagree": 1}, "mean_difference": 0.68, "mean_absolute_difference_as_percent_of_the_mean_size": 242.9, "mean_absolute_difference_in_changes_between_members_as_percent_of_their_mean_size": 23.8}, "ωB97M-V on a cluster against r²SCAN+rVV10": {"on_each_member's_sign": {"agree": 1, "disagree": 1}, "on_each_pair's_order": {"agree": 0, "disagree": 1}, "mean_difference": 0.475, "mean_absolute_difference_as_percent_of_the_mean_size": 148.4, "mean_absolute_difference_in_changes_between_members_as_percent_of_their_mean_size": 107.8}, "CCSD(T) on a cluster against r²SCAN+rVV10": {"on_each_member's_sign": {"agree": 2, "disagree": 0}, "on_each_pair's_order": {"agree": 1, "disagree": 0}, "mean_difference": 0.145, "mean_absolute_difference_as_percent_of_the_mean_size": 55.8, "mean_absolute_difference_in_changes_between_members_as_percent_of_their_mean_size": 50.0}}}, {"quantity": "the adsorption energy, in eV", "methods_and_checks": [{"for": ["GaCH₃(g) + H* → GaH(CH₃)*", "GeCl₂(g) + H* → GeHCl₂*", "SnCl₂(g) + H* → SnHCl₂*"], "about": "Plane-wave PAW DFT on slabs in the DFT code, with no zero-point terms. A learned potential proposed the structures, r²SCAN+rVV10 converged them, and any other method is a single point on those. This sort of step hasn't been checked against measurements. Where 17 of our saddles' energies from the gas were set against experiments, mostly for small molecules on silicon and metals, r²SCAN+rVV10 was off by 0.38 eV on average (70% of their mean size), and too low in 16. On the same structures the error was 0.30 eV (55%) in rev-vdW-DF2, 0.28 eV (51%) in RPBE. RPBE has no dispersion term, so can put a state that dispersion binds, as it does a large adsorbed molecule, far too high. The methods' agreement is therefore also counted without it. A value “on a cluster” is a hybrid's on the slab, corrected to the named method on a cluster that is cut from it, and so isn't independent of that hybrid's."}, {"for": ["GeH₂(g) + H* → GeH₃*", "SiCl₂(g) + H* → SiHCl₂*"], "about": "Plane-wave PAW DFT on slabs in the DFT code, with no zero-point terms. A learned potential proposed the structures, r²SCAN+rVV10 converged them, and any other method is a single point on those. This sort of step hasn't been checked against measurements. Where 17 of our saddles' energies from the gas were set against experiments, mostly for small molecules on silicon and metals, r²SCAN+rVV10 was off by 0.38 eV on average (70% of their mean size), and too low in 16. On the same structures the error was 0.30 eV (55%) in rev-vdW-DF2, 0.28 eV (51%) in RPBE. RPBE has no dispersion term, so can put a state that dispersion binds, as it does a large adsorbed molecule, far too high. The methods' agreement is therefore also counted without it."}], "members": [{"member": "GaCH₃(g) + H* → GaH(CH₃)*", "r²SCAN+rVV10": -0.51, "HSE06-D3(BJ)": -0.59, "rev-vdW-DF2": -0.4, "RPBE": 0.01, "ωB97M-V on a cluster": -0.38}, {"member": "GeCl₂(g) + H* → GeHCl₂*", "r²SCAN+rVV10": -0.83, "CCSD(T) on a cluster": -0.74, "HSE06-D3(BJ)": -0.94, "rev-vdW-DF2": -0.71, "RPBE": 0.1, "ωB97M-V": -0.72}, {"member": "GeH₂(g) + H* → GeH₃*", "r²SCAN+rVV10": -1.08, "HSE06-D3(BJ)": -1.13, "rev-vdW-DF2": -0.99, "RPBE": -0.44, "ωB97M-V": -0.86}, {"member": "SiCl₂(g) + H* → SiHCl₂*", "r²SCAN+rVV10": -0.83, "HSE06-D3(BJ)": -0.95, "rev-vdW-DF2": -0.72, "RPBE": 0.02, "ωB97M-V": -0.63}, {"member": "SnCl₂(g) + H* → SnHCl₂*", "r²SCAN+rVV10": -0.84, "CCSD(T) on a cluster": -0.86, "HSE06-D3(BJ)": -0.99, "rev-vdW-DF2": -0.72, "RPBE": 0.15, "ωB97M-V on a cluster": -0.86}], "agreement": {"margin": 0.03, "all methods but RPBE and ωB97M-V on a cluster and CCSD(T) on a cluster": {"on_each_member's_sign": {"agree": 5, "disagree": 0}, "on_each_pair's_order": {"agree": 7, "disagree": 0, "too_close_to_tell": 3}}, "all methods": {"on_each_member's_sign": {"agree": 1, "disagree": 2, "too_close_to_tell": 2}, "on_each_pair's_order": {"agree": 4, "disagree": 5, "too_close_to_tell": 1}}, "HSE06-D3(BJ) against r²SCAN+rVV10": {"on_each_member's_sign": {"agree": 5, "disagree": 0}, "on_each_pair's_order": {"agree": 7, "disagree": 0, "too_close_to_tell": 3}, "mean_difference": -0.102, "mean_absolute_difference_as_percent_of_the_mean_size": 12.5, "mean_absolute_difference_in_changes_between_members_as_percent_of_their_mean_size": 20.9}, "rev-vdW-DF2 against r²SCAN+rVV10": {"on_each_member's_sign": {"agree": 5, "disagree": 0}, "on_each_pair's_order": {"agree": 7, "disagree": 0, "too_close_to_tell": 3}, "mean_difference": 0.11, "mean_absolute_difference_as_percent_of_the_mean_size": 13.4, "mean_absolute_difference_in_changes_between_members_as_percent_of_their_mean_size": 6.1}, "ωB97M-V against r²SCAN+rVV10": {"on_each_member's_sign": {"agree": 3, "disagree": 0}, "on_each_pair's_order": {"agree": 2, "disagree": 0, "too_close_to_tell": 1}, "mean_difference": 0.177, "mean_absolute_difference_as_percent_of_the_mean_size": 19.3, "mean_absolute_difference_in_changes_between_members_as_percent_of_their_mean_size": 44.0}, "RPBE against r²SCAN+rVV10": {"on_each_member's_sign": {"agree": 1, "disagree": 2, "too_close_to_tell": 2}, "on_each_pair's_order": {"agree": 4, "disagree": 2, "too_close_to_tell": 4}, "mean_difference": 0.786, "mean_absolute_difference_as_percent_of_the_mean_size": 96.1, "mean_absolute_difference_in_changes_between_members_as_percent_of_their_mean_size": 107.0}, "ωB97M-V on a cluster against r²SCAN+rVV10": {"on_each_member's_sign": {"agree": 2, "disagree": 0}, "on_each_pair's_order": {"agree": 1, "disagree": 0}, "mean_difference": 0.055, "mean_absolute_difference_as_percent_of_the_mean_size": 11.1, "mean_absolute_difference_in_changes_between_members_as_percent_of_their_mean_size": 45.5}, "CCSD(T) on a cluster against r²SCAN+rVV10": {"on_each_member's_sign": {"agree": 2, "disagree": 0}, "on_each_pair's_order": {"agree": 0, "disagree": 0, "too_close_to_tell": 1}, "mean_difference": 0.035, "mean_absolute_difference_as_percent_of_the_mean_size": 6.6, "mean_absolute_difference_in_changes_between_members_as_percent_of_their_mean_size": null}}}, {"quantity": "the reaction energy, in eV", "methods_and_checks": [{"for": ["GaCH₃(g) + H* → GaH(CH₃)*", "GeCl₂(g) + H* → GeHCl₂*", "SiHSiH₃(g) + H* → SiH₂(SiH₃)*", "SiH₂(g) + H* → SiH₃*", "SnCl₂(g) + H* → SnHCl₂*"], "about": "Plane-wave PAW DFT on slabs in the DFT code, with no zero-point terms. A learned potential proposed the structures, r²SCAN+rVV10 converged them, and any other method is a single point on those. This sort of step hasn't been checked against measurements. Where 17 of our saddles' energies from the gas were set against experiments, mostly for small molecules on silicon and metals, r²SCAN+rVV10 was off by 0.38 eV on average (70% of their mean size), and too low in 16. On the same structures the error was 0.30 eV (55%) in rev-vdW-DF2, 0.28 eV (51%) in RPBE. RPBE has no dispersion term, so can put a state that dispersion binds, as it does a large adsorbed molecule, far too high. The methods' agreement is therefore also counted without it. A value “on a cluster” is a hybrid's on the slab, corrected to the named method on a cluster that is cut from it, and so isn't independent of that hybrid's."}, {"for": ["GeH₂(g) + H* → GeH₃*", "SiCl₂(g) + H* → SiHCl₂*"], "about": "Plane-wave PAW DFT on slabs in the DFT code, with no zero-point terms. A learned potential proposed the structures, r²SCAN+rVV10 converged them, and any other method is a single point on those. This sort of step hasn't been checked against measurements. Where 17 of our saddles' energies from the gas were set against experiments, mostly for small molecules on silicon and metals, r²SCAN+rVV10 was off by 0.38 eV on average (70% of their mean size), and too low in 16. On the same structures the error was 0.30 eV (55%) in rev-vdW-DF2, 0.28 eV (51%) in RPBE. RPBE has no dispersion term, so can put a state that dispersion binds, as it does a large adsorbed molecule, far too high. The methods' agreement is therefore also counted without it."}], "members": [{"member": "GaCH₃(g) + H* → GaH(CH₃)*", "r²SCAN+rVV10": -1.67, "HSE06-D3(BJ)": -1.68, "rev-vdW-DF2": -1.38, "RPBE": -1.01, "ωB97M-V on a cluster": -1.46}, {"member": "GeCl₂(g) + H* → GeHCl₂*", "r²SCAN+rVV10": -1.32, "CCSD(T) on a cluster": -1.29, "HSE06-D3(BJ)": -1.48, "rev-vdW-DF2": -1.0, "RPBE": -0.38, "ωB97M-V": -1.2}, {"member": "GeH₂(g) + H* → GeH₃*", "r²SCAN+rVV10": -2.51, "HSE06-D3(BJ)": -2.52, "rev-vdW-DF2": -2.23, "RPBE": -1.96, "ωB97M-V": -2.23}, {"member": "SiCl₂(g) + H* → SiHCl₂*", "r²SCAN+rVV10": -2.22, "HSE06-D3(BJ)": -2.34, "rev-vdW-DF2": -1.9, "RPBE": -1.35, "ωB97M-V": -2.0}, {"member": "SiHSiH₃(g) + H* → SiH₂(SiH₃)*", "note": "Its own record lists a doubt.", "r²SCAN+rVV10": -3.21, "CCSD(T) on a cluster": -3.06, "HSE06-D3(BJ)": -3.32, "rev-vdW-DF2": -2.98, "RPBE": -2.62, "ωB97M-V": -2.97}, {"member": "SiH₂(g) + H* → SiH₃*", "note": "Its own record lists a doubt.", "r²SCAN+rVV10": -3.15, "CCSD(T) on a cluster": -2.91, "HSE06-D3(BJ)": -3.19, "rev-vdW-DF2": -2.92, "RPBE": -2.71, "ωB97M-V": -2.85}, {"member": "SnCl₂(g) + H* → SnHCl₂*", "r²SCAN+rVV10": -0.87, "CCSD(T) on a cluster": -0.88, "HSE06-D3(BJ)": -1.04, "rev-vdW-DF2": -0.6, "RPBE": -0.03, "ωB97M-V on a cluster": -0.91}], "agreement": {"margin": 0.03, "all methods but RPBE and ωB97M-V on a cluster and CCSD(T) on a cluster": {"on_each_member's_sign": {"agree": 7, "disagree": 0}, "on_each_pair's_order": {"agree": 21, "disagree": 0}}, "all methods": {"on_each_member's_sign": {"agree": 6, "disagree": 0, "too_close_to_tell": 1}, "on_each_pair's_order": {"agree": 20, "disagree": 1}}, "HSE06-D3(BJ) against r²SCAN+rVV10": {"on_each_member's_sign": {"agree": 7, "disagree": 0}, "on_each_pair's_order": {"agree": 21, "disagree": 0}, "mean_difference": -0.0886, "mean_absolute_difference_as_percent_of_the_mean_size": 4.1, "mean_absolute_difference_in_changes_between_members_as_percent_of_their_mean_size": 7.5}, "rev-vdW-DF2 against r²SCAN+rVV10": {"on_each_member's_sign": {"agree": 7, "disagree": 0}, "on_each_pair's_order": {"agree": 21, "disagree": 0}, "mean_difference": 0.277, "mean_absolute_difference_as_percent_of_the_mean_size": 13.0, "mean_absolute_difference_in_changes_between_members_as_percent_of_their_mean_size": 4.1}, "ωB97M-V against r²SCAN+rVV10": {"on_each_member's_sign": {"agree": 5, "disagree": 0}, "on_each_pair's_order": {"agree": 10, "disagree": 0}, "mean_difference": 0.232, "mean_absolute_difference_as_percent_of_the_mean_size": 9.3, "mean_absolute_difference_in_changes_between_members_as_percent_of_their_mean_size": 8.9}, "RPBE against r²SCAN+rVV10": {"on_each_member's_sign": {"agree": 6, "disagree": 0, "too_close_to_tell": 1}, "on_each_pair's_order": {"agree": 20, "disagree": 1}, "mean_difference": 0.699, "mean_absolute_difference_as_percent_of_the_mean_size": 32.7, "mean_absolute_difference_in_changes_between_members_as_percent_of_their_mean_size": 20.7}, "CCSD(T) on a cluster against r²SCAN+rVV10": {"on_each_member's_sign": {"agree": 4, "disagree": 0}, "on_each_pair's_order": {"agree": 6, "disagree": 0}, "mean_difference": 0.102, "mean_absolute_difference_as_percent_of_the_mean_size": 5.0, "mean_absolute_difference_in_changes_between_members_as_percent_of_their_mean_size": 9.8}, "ωB97M-V on a cluster against r²SCAN+rVV10": {"on_each_member's_sign": {"agree": 2, "disagree": 0}, "on_each_pair's_order": {"agree": 1, "disagree": 0}, "mean_difference": 0.085, "mean_absolute_difference_as_percent_of_the_mean_size": 9.8, "mean_absolute_difference_in_changes_between_members_as_percent_of_their_mean_size": 31.3}}}]}